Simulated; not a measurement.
{"formula": "Sb2AsSe", "space_group": "Cm", "property": "one free layer's structure and bands, and the energy to peel it off the crystal", "method": {"name": "r²SCAN+rVV10", "program": "dft", "known_error": "In our tests its exfoliation energies lay within the wide scatter of measurements for three crystals and 35% under the one measurement for a fourth, and of gapless layers only graphene has been compared, whose work function it put 0.3 eV too low."}, "notes": ["Energies are for each Å² that the layer has in the crystal.", "The layer is polar, so its work functions are for its lower face and then its upper one, by the heights in its structure.", "The layer's values leave out spin–orbit coupling.", "The layer was relaxed with about 14 Å of vacuum between its images, keeping its symmetry, and wasn't tested for distortions or unstable vibrations. Its cell is converged to about 0.3% by its stress, with any steps made between relaxations in fixed cells.", "The space group and the ground state are the bulk crystal's, as are the sizes of the errors in the later notes, though their warnings about the method hold for the layer too."], "caution": "Some of these results are doubtful; see the notes after them.", "structure": {"free_layer": {"layer_group_in_its_standard_setting": "pm11", "cell": {"a": 3.827, "b": 4.75, "gamma": 90.0}, "columns": ["element", "x", "y", "height_Å"], "atoms": [["Sb", 0.5, 0.4756, -1.371], ["Sb", 0.0, 0.0427, 1.371], ["As", 0.5, 0.4385, 1.248], ["Se", 0.0, 0.9566, -1.237]], "relaxed_in": "r²SCAN+rVV10"}, "bulk_crystal": {"cell": {"a": 11.956, "b": 3.894, "c": 4.493, "beta": 94.84}, "sites": [["Sb", "2a", 0, 0, 0], ["Sb", "2a", 0.2555, 0, 0.3739], ["As", "2a", 0.4813, 0, 0.4033], ["Se", "2a", 0.7648, 0, 0.8702]], "relaxed_in": "r²SCAN+rVV10", "starting_structure": "a calculated one from the Alexandria database"}}, "values": {"exfoliation_energy_meV_per_Å2": 41.5, "exfoliation_energy_meV_per_atom": 181, "layer_band_gap_eV": 0.0, "layer_states_at_fermi_level_per_eV_per_atom": 0.41, "layer_work_function_eV": [3.84, 3.7], "layer_step_in_vacuum_level_eV": 0.14, "layer_magnetic_order": "none", "layer_thickness_between_outermost_nuclei_Å": 2.74, "layer_strain_when_freed_percent": {"least": -1.7, "greatest": 5.7}, "layer_spacing_in_the_crystal_Å": 5.96, "shortest_contact_between_layers_Å": 3.36}, "ground_state": {"method": "r²SCAN+rVV10", "program": "dft", "energy_above_hull_meV_per_atom": 118, "magnetic_order": "none"}, "notes_on_the_results": {"notes": ["The shortest contact between the crystal's layers is Sb–Sb, which may be partly a chemical bond, unlike those in the van der Waals crystals of our tests."]}, "run_times": {"this_property": ["r²SCAN+rVV10 single point, 6 runs (4 atoms, 2,002 k-points): 31 to 45 s each on 16 vCPUs (AMD EPYC), summing to 3.6 min.", "r²SCAN+rVV10 single point, 2 runs (4 atoms, cell with vacuum): 26 s (180 k-points) and 30 s (182 k-points) on 4 vCPUs (AMD EPYC).", "r²SCAN+rVV10 relaxation in a fixed cell, 7 runs (4 atoms, 182 k-points, cell with vacuum): from 13 s to 15 s (both of those: 5 steps) on 16 vCPUs (AMD EPYC), summing to 98 s.", "r²SCAN+rVV10 single point with band energies (4 atoms, 180 k-points, bands at 208 k-points, cell with vacuum): 18 s on 16 vCPUs (AMD EPYC).", "Together these used 92 vCPU-minutes."]}}